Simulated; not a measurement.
{"formula": "TbPaMoO6", "space_group": "P4_2nm", "property": "magnetic ground state among collinear orders", "method": {"name": "r²SCAN", "program": "our DFT code", "known_error": "On insulators without a U in our tests, it told rightly whether a magnet has a net moment or is an antiferromagnet in 124 of 135, missed measured ordered moments by 0.4 μB on average, and gave an order to 9 of 22 that really have none. Its competing phases and elements may have used any of our builds. Put on one zero, their energies agreed within 0.13 meV per atom in nine of ten, but about one magnetic run in fifty ended in another state."}, "notes": ["The moments are spins alone, and a site's is that within a sphere whose radius is about 0.4 of its atom's shortest bond. That holds only a third to three quarters of a 4d or 5d ion's spin.", "A label such as O1 counts that element's sites, in the structure's order.", "The values with spin–orbit coupling rest on a further run, with no atom moved and the spins started along c. All the others leave it out. That run, and the one without it on the same k-points, are VASP's in r²SCAN, since our DFT code can't add it with our PAW files that hold 4f electrons in the core. VASP's hold them there too.", "Few compounds of Pa have been made, so a missing competing phase is likelier than usual.", "Tb is calculated as trivalent, with its 4f electrons held in the core, so their moment and levels are left out. Its PAW file is pslibrary's, regenerated with an added f projector that was set by agreement with VASP.", "Tb's filled 4f level can really lie above the anions' bands, and narrow the gap greatly.", "The ground state's values with spin–orbit coupling are our DFT code's without it, plus the changes that VASP finds in r²SCAN, since our DFT code can't add it with our PAW files that hold 4f electrons in the core."], "caution": "Some of these results are doubtful; see the notes after them.", "values": {"magnetic_order_without_4f_moments": "ferromagnetic", "kind_of_order_is_decided_in_this_method": false, "net_moment_without_4f_moments_μB_per_formula_unit": 2.0, "magnetisation_without_4f_moments_T": 0.19, "site_moments_without_4f_moments_μB": {"Pa": 0.08, "Mo": 1.04, "O1": 0.03}, "with_spin_orbit": {"sizes_of_spin_moments_without_4f_moments_μB": {"Mo": 1.03}, "net_spin_moment_without_4f_moments_μB_per_formula_unit": 1.99}, "without_it_on_the_same_k_points": {"sizes_of_spin_moments_without_4f_moments_μB": {"Mo": 1.04}, "net_spin_moment_without_4f_moments_μB_per_formula_unit": 2.0}, "list_of_orders_from_another_structure_or_filling": [{"order": "spins opposed in half of the Mo–Mo pairs at 4.97 Å and half at 6.18 Å", "energy_meV_per_magnetic_atom": -6.8}, {"order": "spins opposed in all of the Mo–Mo pairs at 4.97 Å and half at 6.18 Å", "energy_meV_per_magnetic_atom": -2.0}, {"order": "spins opposed in none of the Mo–Mo pairs at 4.97 Å and all at 6.18 Å", "energy_meV_per_magnetic_atom": -1.1}, {"order": "spins opposed in none of the Mo–Mo pairs at 4.97 Å and half at 6.18 Å", "energy_meV_per_magnetic_atom": -0.5}, {"order": "parallel spins", "energy_meV_per_magnetic_atom": 0}]}, "structure": {"cell": {"a": 4.969, "c": 10.195}, "sites": [["Tb", "2a", 0, 0, 0], ["Pa", "2a", 0, 0, 0.335], ["Mo", "2a", 0, 0, 0.6677], ["O", "4c", 0.1816, 0.1816, 0.5109], ["O", "4c", 0.1928, 0.1928, 0.8226], ["O", "4c", 0.2115, 0.2115, 0.1752]], "relaxed_in": "r²SCAN", "starting_structure": "a calculated one from the Alexandria database"}, "ground_state": {"method": "r²SCAN", "program": "our DFT code", "energy_above_hull_meV_per_atom": 204}, "notes_on_the_results": {"notes": ["By their coarse meshes of k-points, the list's energies can be several meV off.", "The runs in the list of orders had another structure, spin state or filling of the orbitals than the ground state, so their energies don't measure the coupling of its spins.", "The magnetic order is undecided, since an order that lay near or below parallel spins in rougher runs has no final run on this structure. The values are for the lowest that has one.", "This is the lowest state found from eight collinear starts. The list's distances and energies, per Mo, are from rougher runs with fewer k-points, on the structure to which parallel spins first relaxed. With the two compared states relaxed and with the full k-points, the best other state lies 4.3 meV per Mo higher. The list leaves out further states, from +3.0 up.", "Parallel spins gain 71 meV per Mo by a distortion that changes the crystal's symmetry, to which an opposed order led.", "A distortion to a lower symmetry strains the crystal by up to 0.6% and shifts atoms by up to 0.05 Å, which is averaged out in the structure that is given. Before that averaging, Mo has 6 O at 1.99 to 2.11 Å.", "Another order, which lay 2.0 meV per Mo below parallel spins in the rougher runs, has no final run on this state's structure. So their lead may be smaller.", "The ground state's band edges weren't searched for again with spin–orbit coupling, so its gap with that may be too wide.", "Without a U, the gap in r²SCAN of a compound with moments on an open d shell can be several times too narrow."]}}